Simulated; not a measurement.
{"formula": "LaEr3S6", "space_group": "P2_1/m", "property": "effective masses", "method": {"name": "r²SCAN without spin–orbit coupling or phonons, as the bare bands' conductivity masses, averaged over each edge's carriers at 300 K", "program": "Our DFT code and BoltzTraP2 26.3.1", "known_error": "We have no test with 4f electrons in the core, and in our tests against HSE06 with spin–orbit coupling, r²SCAN's mean masses were 8% off for the electrons of 12 semiconductors and 13% off for the holes of nine, which were mostly too light."}, "notes": ["A carrier's mass is the harmonic mean over directions.", "The distance to the next band is the least at one k-point, among the states within 0.1 eV of the edge.", "Real 4f levels, which are left out, can lie within the gap, and then take the place of a band edge.", "The remaining notes are on the crystal's structure and ground state.", "Er is calculated as trivalent, with its 4f electrons held in the core, so their moment and levels are left out. Its PAW file is pslibrary's, regenerated with an added f projector that was set by agreement with VASP.", "The gap in r²SCAN is typically 20 to 30% too narrow, by our tests."], "structure": {"cell": {"a": 11.032, "b": 3.982, "c": 11.298, "beta": 108.88}, "sites": [["La", "2e", 0.0515, 0.25, 0.196], ["Er", "2e", 0.1613, 0.25, 0.5883], ["Er", "2e", 0.4457, 0.25, 0.3336], ["Er", "2e", 0.6786, 0.25, 0.001], ["S", "2e", 0.1219, 0.25, 0.9634], ["S", "2e", 0.3925, 0.25, 0.556], ["S", "2e", 0.4781, 0.25, 0.1111], ["S", "2e", 0.7287, 0.25, 0.7697], ["S", "2e", 0.8011, 0.25, 0.2514], ["S", "2e", 0.9179, 0.25, 0.5909]], "relaxed_in": "r²SCAN", "starting_structure": "a calculated one from the Materials Project"}, "values": {"electron_mass_mₑ": 0.71, "electron_masses_by_direction_mₑ": {"along b": 0.43, "at 15° from [101]": 0.84, "at 16° from [10−1]": 1.4}, "electron_density_of_states_mass_mₑ": 0.78, "effective_density_of_conduction_states_at_300_K_per_cm3": 1.7e+19, "conduction_bottom_at": "Γ", "distance_to_the_next_conduction_band_eV": 0.64, "hole_mass_mₑ": 0.67, "hole_masses_by_direction_mₑ": {"at 4° from [10−1]": 0.33, "along b": 1.2, "at 5° from [101]": 1.7}, "hole_density_of_states_mass_mₑ": 0.84, "effective_density_of_valence_states_at_300_K_per_cm3": 1.9e+19, "valence_top_at": "Γ", "distance_to_the_next_valence_band_eV": 0.35}, "ground_state": {"method": "r²SCAN", "program": "our DFT code", "energy_above_hull_meV_per_atom": 0, "magnetic_order_without_4f_moments": "none"}, "run_times": {"this_property": ["Our DFT code, r²SCAN single point with band energies, 6 runs (20 atoms, 20 k-points): from 13 s (bands at 39 k-points) to 50 s (bands at 320 k-points) on 16 vCPUs (AMD EPYC), summing to 2.9 min.", "BoltzTraP2, band interpolation and Boltzmann transport (20 atoms, 4 bands, 563 irreducible k-points): 16 s on 4 vCPUs (AMD EPYC).", "Together these used 48 vCPU-minutes."]}}